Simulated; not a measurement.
{"formula": "BiAlSe", "space_group": "P2_1/m", "property": "effective masses", "method": {"name": "r²SCAN+rVV10 without spin–orbit coupling or phonons, as the bare bands' conductivity masses, averaged over each edge's carriers at 300 K", "program": "The DFT code and BoltzTraP2 26.3.1"}, "notes": ["The layers lie in the bc plane.", "A carrier's mass is the harmonic mean over directions.", "The distance to the next band is the least at one k-point, among the states within 0.1 eV of the edge.", "Spin–orbit coupling on its heavy atoms can change the masses markedly.", "Coordinates of k are in the reciprocal axes of the conventional cell.", "The remaining notes are on the crystal's structure and ground state.", "The ground state's two gaps alone don't show whether spin–orbit coupling has inverted the bands.", "Without spin–orbit coupling, the gap in r²SCAN+rVV10 of a compound of Pb, Bi or Po can be far wider than the real one, as it is in PbTe and Bi₂Te₃.", "With spin–orbit coupling a gap in r²SCAN+rVV10 is usually too narrow, unless the bands are inverted, so it needn't be nearer the real one than the gap without."], "caution": "Some of these results are doubtful; see the notes after them.", "values": {"electron_mass_mₑ": 0.5, "electron_masses_by_direction_mₑ": {"along b": 0.26, "at 6° from a": 0.53, "at 6° from the normal to the ab plane": 4.7}, "electron_mass_within_layers_mₑ": 0.48, "electron_density_of_states_mass_mₑ": 1.5, "effective_density_of_conduction_states_at_300_K_per_cm3": 4.7e+19, "conduction_bottom_at": "near k = (0.01, 0.37, 0.48)", "distance_to_the_next_conduction_band_eV": 0.99, "hole_mass_mₑ": 0.21, "hole_masses_by_direction_mₑ": {"along b": 0.074, "at 11° from [10−1]": 2.3, "at 22° from [101]": 6.2}, "hole_mass_within_layers_mₑ": 0.14, "hole_density_of_states_mass_mₑ": 0.88, "effective_density_of_valence_states_at_300_K_per_cm3": 2.1e+19, "valence_top_at": "zone-boundary point k = (0.5, 0, 0)", "distance_to_the_next_valence_band_eV": 0.33}, "structure": {"cell": {"a": 6.231, "b": 3.983, "c": 7.489, "beta": 105.24}, "sites": [["Bi", "2e", 0.1863, 0.25, 0.0418], ["Al", "2e", 0.121, 0.25, 0.6678], ["Se", "2e", 0.7404, 0.25, 0.4661]], "relaxed_in": "r²SCAN+rVV10", "starting_structure": "a calculated one from the Alexandria database"}, "ground_state": {"method": "r²SCAN+rVV10", "program": "dft", "energy_above_hull_meV_per_atom": 52, "magnetic_order": "none"}, "notes_on_the_results": {"notes": ["Spin–orbit coupling may invert these bands, which would make these masses false."], "on_the_method": {"known_error": "Spin–orbit coupling takes much of this crystal's gap, so these masses can be far off, which our tests don't cover."}}, "run_times": {"this_property": ["r²SCAN+rVV10 single point with band energies, 2 runs (6 atoms, 120 k-points): 10 s (bands at 1 k-point) and 13 s (bands at 84 k-points) on 4 vCPUs (AMD EPYC).", "r²SCAN+rVV10 single point with band energies, 4 runs (6 atoms, 120 k-points): from 8 s (bands at 289 k-points) to 10 s (bands at 320 k-points) on 16 vCPUs (AMD EPYC), summing to 36 s.", "BoltzTraP2, band interpolation and Boltzmann transport (6 atoms, 4 bands, 588 irreducible k-points): 5 s on 4 vCPUs (Intel Xeon).", "Together these used 11 vCPU-minutes."]}}